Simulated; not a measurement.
{"formula": "Ba2RhPt3In4", "space_group": "P-4m2", "property": "relaxed structure and formation energy", "method": {"name": "r²SCAN", "program": "our DFT code", "known_error": "On alloys and other crystals with few anions or none in our tests, it missed measured formation enthalpies by 0.05 eV per atom and volumes by 1.5% on average. Its competing phases and elements may have used any of our builds. Put on one zero, their energies agreed within 0.13 meV per atom in nine of ten, but about one magnetic run in fifty ended in another state."}, "notes": ["A learned potential took the relaxation's first steps, and DFT finished it. No distortion of lower symmetry was looked for, except any that an order of spins or orbitals brings, so the crystal may be unstable against one.", "The values with spin–orbit coupling rest on a further run, with no atom moved and the spins started along c. All the others leave it out. In our tests on six compounds, our DFT code and VASP differed by 0.01 eV per atom on average in the coupling's effect on the formation energy.", "The hull is built from a list of measured and predicted phases of these elements, in the same method. Most of those were relaxed by a learned potential and then loosely by DFT, which in a few left the potential's cell as it was.", "In our tests the cohesive energies of 22 transition metals missed by 0.4 eV per atom on average, and a compound carries its elements' errors in proportion.", "The states at the Fermi level are averaged over about 0.1 eV.", "A label such as Pt1 counts that element's sites, in the structure's order.", "The formation energy is relative to bcc Ba, fcc Rh, fcc Pt and tetragonal In.", "Our list of phases has no other structure of this formula, so none was compared."], "caution": "Some of these results are doubtful; see the notes after them.", "values": {"formation_energy_eV_per_atom": -0.73, "energy_above_hull_meV_per_atom": 29, "cohesive_energy_eV_per_atom": 4.35, "band_gap_eV": 0.0, "states_at_fermi_level_per_eV_per_atom": 0.53, "unenhanced_sommerfeld_coefficient_mJ_per_K2_per_mol_of_atoms": 1.26, "density_g_per_cm3": 9.76, "volume_Å3_per_atom": 24.18, "magnetic_order": "ferromagnetic", "kind_of_order_is_decided_in_this_method": false, "net_moment_μB_per_formula_unit": 0.26, "formation_energy_with_spin_orbit_eV_per_atom": -0.707, "band_gap_with_spin_orbit_eV": 0.0, "states_at_fermi_level_with_spin_orbit_per_eV_per_atom": 0.55, "dimensions_of_bonding": 3, "is_polar": false, "nearest_neighbours_Å": {"Pt–In": 2.69, "Rh–In": 2.69, "Ba–Rh": 3.5}, "neighbours": {"Ba": "2 Rh at 3.50 Å, 6 Pt (2 at 3.50 and 4 at 3.62 Å) and 8 In (4 at 3.57 and 4 at 3.71 Å)", "Rh": "4 In at 2.69 Å, 4 Pt at 3.33 Å and 4 Ba at 3.50 Å", "Pt1": "4 In at 2.69 Å, 4 Rh at 3.33 Å and 4 Ba at 3.50 Å", "Pt2": "5 In (1 at 2.73 and 4 at 2.75 Å) and 4 Ba at 3.62 Å", "In1 and In2": "4 Pt at 2.75 Å, 4 In at 3.33 Å and 4 Ba at 3.71 Å [distorted cuboctahedron]", "In3": "2 Rh at 2.69 Å, 3 Pt (2 at 2.69 and 1 at 2.73 Å) and 4 Ba at 3.57 Å"}, "lowest_mixture_of_other_formulas": [{"formula": "Ba3Pt4In4", "space_group": "Immm", "share_of_atoms": 0.535, "formation_energy_eV_per_atom": -0.833, "structure_is_from": "OQMD"}, {"formula": "Ba4Pt9In13", "space_group": "P-6m2", "share_of_atoms": 0.211, "formation_energy_eV_per_atom": -0.765, "structure_is_by_analogy": true}, {"formula": "RhIn", "space_group": "Pm-3m", "share_of_atoms": 0.2, "formation_energy_eV_per_atom": -0.515, "structure_is_from": "the Materials Project"}, {"formula": "Ba2Pt3", "space_group": "Cmce", "share_of_atoms": 0.054, "formation_energy_eV_per_atom": -0.903, "structure_is_from": "OQMD"}], "energy_above_that_mixture_meV_per_atom": 29}, "structure": {"cell": {"a": 4.704, "c": 10.931}, "sites": [["Ba", "2g", 0, 0.5, 0.2377], ["Rh", "1a", 0, 0, 0], ["Pt", "1b", 0.5, 0.5, 0], ["Pt", "2g", 0, 0.5, 0.6306], ["In", "1c", 0.5, 0.5, 0.5], ["In", "1d", 0, 0, 0.5], ["In", "2g", 0, 0.5, 0.8805]], "relaxed_in": "r²SCAN", "before_relaxation": {"source": "a calculated one from the Alexandria database", "space_group": "P-4m2", "cell": {"a": 4.721, "c": 11.112}, "sites": [["Ba", "2g", 0, 0.5, 0.2379], ["Rh", "1a", 0, 0, 0], ["Pt", "1b", 0.5, 0.5, 0], ["Pt", "2g", 0, 0.5, 0.632], ["In", "1c", 0.5, 0.5, 0.5], ["In", "1d", 0, 0, 0.5], ["In", "2g", 0, 0.5, 0.8792]]}}, "notes_on_the_results": {"notes": ["In a separate calculation of its elastic constants at 0 K, a strain lowered the structure's energy, so it came out mechanically unstable. These values are for it undistorted.", "The magnetic order is undecided, since the lowest states are too close to rank with confidence. DFT often gives a metal weak moments that the real one lacks, so this one's may not be real."]}, "run_times": {"relaxation_and_ground_state": ["The learned potential PET-MAD, first guess at the structure, which DFT may not use (10 atoms): 10 s on 4 vCPUs (AMD EPYC).", "Our DFT code, r²SCAN single point, 6 runs: from 18 s (10 atoms, 128 k-points, light settings) to 76 s (20 atoms, 64 k-points, spin-polarised, light settings) on 4 vCPUs (AMD EPYC), summing to 4.0 min.", "Our DFT code, r²SCAN single point, 5 runs (spin-polarised): from 22 s (10 atoms, 384 k-points) to 60 s (20 atoms, 256 k-points) on 16 vCPUs (AMD EPYC), summing to 2.9 min.", "Our DFT code, r²SCAN relaxation (10 atoms, 192 k-points, spin-polarised, 4 steps): 23 s on 16 vCPUs (AMD EPYC).", "Our DFT code, r²SCAN single point with band energies (10 atoms, 512 k-points, bands at 93 k-points, spin-polarised): 51 s on 16 vCPUs (AMD EPYC).", "Our DFT code, r²SCAN single point with density of states (10 atoms, 72 k-points, 576-point k-mesh for the density of states, spin-polarised): 22 s on 16 vCPUs (AMD EPYC).", "Our DFT code, r²SCAN+SOC single point with density of states (10 atoms, 72 k-points, 576-point k-mesh for the density of states): 49 s on 16 vCPUs (AMD EPYC).", "Together these used 1.7 vCPU-hours."]}}